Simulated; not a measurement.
{"material": "amorphous Hf₀.₉Sc₀.₁O₁.₉₅ on 4H-SiC", "family": "amorphous insulators on GaN and silicon carbide", "design": {"channel": "4H-SiC", "host": "Hf", "guest": "Sc", "share": 0.1, "nitrogen": 0}, "what": "one cell of amorphous Hf₀.₉Sc₀.₁O₁.₉₅", "formula": "Hf32Sc4O70", "method": "Quenched from the melt with the learned potential PET-MAD, which also gave the vibrations, and relaxed with its cell in r²SCAN (our DFT code). The gap with vibrations is from one snapshot, so its difference from the gap at rest is noisy. A gap is at Γ. It passes over one filled level for every 20 anions, and up to as many empty ones that are spread over fewer than ten atoms. The optical permittivity is from r²SCAN in VASP.", "check_against_measurements": {"summary": "Barriers for holes were compared with 18 photoemission values from three groups, mostly of simple oxides on GaN. A change of insulator within one group's values was 0.63 eV off, against 1.03 eV for predicting no change, but among the metal oxides alone it was hardly better than predicting no change. Barriers for electrons failed the same check (1.6 eV off, no better than no change), and oxynitrides, the interface's own dipole and the other properties are unchecked.", "properties": {"barrier for holes": {"bar": "missed, with an error in a change of 0.63 eV, where 0.5 was allowed and predicting no change gives 1.03", "least_change_taken_as_resolved": "0.65 eV"}}, "failed": {"barrier for electrons": "an error in a change of 1.63 eV, against a bar of 0.50 and 1.60 for predicting no change"}}, "known_limit": "Against 12 measured cases on GaN and SiC, ten of this method's conduction edges were within about 0.8 eV, as often high as low. MgO's was about 3 eV too low, and that of an oxide of Al and Ti 1.5 eV too high. So a change in the barrier for electrons between insulators was no better than predicting none.", "caveats": ["By our own rule, a cell is partly crystallised if its cations' strongest Bragg peak is over half a perfect crystal's. Glassy ones have 0.15 to 0.4 of it, and some lie between.", "The hybrid's gaps of these glasses can miss those of real films by about 2 eV either way. Silica's is 9.9 eV against a measured 8.9 (Afanas'ev and Stesmans, 2000), and MgO's barriers on GaN are 2.3 eV for holes and 0.1 for electrons, against a measured 1.2 and 2.8 (Supardan and colleagues, 2019)."], "quench_ps": 14.4, "partly_crystallised": false, "density_g_cm3": 8.565, "optical_permittivity_zz": 4.099, "gap_ev": {"r2scan": 4.57, "hse06": 5.692, "dielectric_dependent_pbe0": 6.397, "dielectric_dependent_pbe0_with_vibrations": 6.291}, "cations": {"Hf": {"anions_around": 6.562, "median_bond_angstrom": 2.115}, "Sc": {"anions_around": 6.5, "median_bond_angstrom": 2.123}}, "largest_force_left_ev_angstrom": 0.028, "structure_from_learned_potential": {"lattice_angstrom": [[11.066, 0.0, 0.0], [0.0, 11.066, 0.0], [0.0, 0.0, 11.066]], "sites_fractional": [["Hf", 0.9632, 0.8729, 0.1376], ["O", 0.5707, 0.6318, 0.3331], ["O", 0.0201, 0.0087, 0.3837], ["Hf", 0.863, 0.1121, 0.3722], ["O", 0.671, 0.1199, 0.4136], ["O", 0.7535, 0.3017, 0.7065], ["O", 0.91, 0.8743, 0.724], ["Sc", 0.7396, 0.2337, 0.0647], ["O", 0.5414, 0.0694, 0.8932], ["O", 0.7334, 0.8332, 0.0256], ["O", 0.8235, 0.9502, 0.2463], ["O", 0.0565, 0.144, 0.568], ["O", 0.4696, 0.9417, 0.7085], ["O", 0.5762, 0.1223, 0.164], ["Hf", 0.6227, 0.0285, 0.5669], ["Hf", 0.9969, 0.5166, 0.0206], ["Sc", 0.1209, 0.6665, 0.2292], ["O", 0.3859, 0.7808, 0.2803], ["Hf", 0.7401, 0.4621, 0.7899], ["Hf", 0.5931, 0.2117, 0.7972], ["O", 0.4765, 0.6226, 0.5299], ["Hf", 0.5341, 0.4392, 0.0042], ["Hf", 0.6145, 0.2725, 0.3141], ["O", 0.905, 0.8131, 0.4983], ["O", 0.9386, 0.633, 0.6479], ["O", 0.5278, 0.1754, 0.6262], ["O", 0.5518, 0.3612, 0.4659], ["Hf", 0.054, 0.3315, 0.4973], ["O", 0.6959, 0.5736, 0.6552], ["O", 0.9725, 0.4677, 0.3972], ["O", 0.1329, 0.8442, 0.1936], ["O", 0.4492, 0.2786, 0.9626], ["Hf", 0.1638, 0.1679, 0.7222], ["Hf", 0.4954, 0.7907, 0.4284], ["O", 0.6859, 0.3254, 0.9223], ["Sc", 0.7775, 0.7915, 0.3552], ["O", 0.663, 0.839, 0.532], ["O", 0.9106, 0.5031, 0.8499], ["O", 0.2341, 0.8533, 0.9556], ["Hf", 0.979, 0.6352, 0.4664], ["Hf", 0.1336, 0.1074, 0.2564], ["O", 0.6112, 0.3491, 0.1453], ["Hf", 0.593, 0.7306, 0.951], ["Hf", 0.7988, 0.9412, 0.8723], ["Hf", 0.3316, 0.9537, 0.6028], ["Sc", 0.2414, 0.3915, 0.2463], ["O", 0.3425, 0.0426, 0.042], ["Hf", 0.2677, 0.6672, 0.9143], ["O", 0.5, 0.8739, 0.0575], ["O", 0.115, 0.5082, 0.5619], ["Hf", 0.3064, 0.8846, 0.1475], ["Hf", 0.4243, 0.6068, 0.2176], ["Hf", 0.6297, 0.529, 0.475], ["O", 0.2651, 0.5848, 0.7213], ["Hf", 0.0006, 0.9529, 0.5586], ["O", 0.0066, 0.2417, 0.3149], ["O", 0.0261, 0.3292, 0.6873], ["O", 0.617, 0.8619, 0.2925], ["O", 0.3911, 0.4355, 0.1479], ["O", 0.9599, 0.8991, 0.9539], ["O", 0.7907, 0.2196, 0.2416], ["O", 0.2903, 0.1355, 0.5842], ["O", 0.2527, 0.0199, 0.795], ["O", 0.874, 0.3908, 0.0861], ["O", 0.73, 0.4244, 0.3417], ["O", 0.7649, 0.063, 0.0108], ["O", 0.2794, 0.6721, 0.1053], ["O", 0.3921, 0.5279, 0.9164], ["O", 0.3317, 0.7882, 0.5252], ["Hf", 0.0677, 0.5405, 0.7417], ["O", 0.7316, 0.0749, 0.7448], ["O", 0.6982, 0.7996, 0.7996], ["O", 0.0286, 0.0443, 0.135], ["O", 0.3052, 0.5371, 0.3474], ["O", 0.0866, 0.4791, 0.1827], ["O", 0.5378, 0.3914, 0.7656], ["O", 0.782, 0.6375, 0.4604], ["O", 0.9341, 0.7203, 0.2837], ["O", 0.4293, 0.2434, 0.3109], ["O", 0.227, 0.235, 0.1576], ["O", 0.0057, 0.0825, 0.782], ["O", 0.4302, 0.7611, 0.8696], ["O", 0.1068, 0.7157, 0.8149], ["O", 0.1417, 0.6872, 0.4154], ["Hf", 0.4044, 0.194, 0.1158], ["Hf", 0.7852, 0.7437, 0.6414], ["O", 0.1482, 0.8986, 0.6404], ["O", 0.2148, 0.2984, 0.4119], ["O", 0.654, 0.5619, 0.9104], ["O", 0.2866, 0.0162, 0.2679], ["Hf", 0.8878, 0.3795, 0.2644], ["O", 0.5448, 0.6174, 0.0868], ["Hf", 0.3627, 0.4296, 0.7655], ["Hf", 0.388, 0.2667, 0.4925], ["Hf", 0.8827, 0.1858, 0.6657], ["Hf", 0.0949, 0.8953, 0.8286], ["O", 0.0016, 0.6838, 0.0702], ["O", 0.875, 0.2617, 0.4937], ["O", 0.1424, 0.5103, 0.9155], ["O", 0.2516, 0.2982, 0.7978], ["Hf", 0.408, 0.9522, 0.8882], ["O", 0.47, 0.974, 0.4763], ["O", 0.3455, 0.4171, 0.5798], ["Hf", 0.2864, 0.603, 0.5223], ["Hf", 0.6501, 0.9573, 0.1426], ["O", 0.8334, 0.0407, 0.5477]]}, "structure_after_r2scan": {"lattice_angstrom": [[10.921, -0.157, -0.057], [-0.157, 11.047, 0.1], [-0.057, 0.1, 11.269]], "sites_fractional": [["Hf", 0.9543, 0.8694, 0.1335], ["O", 0.5755, 0.6391, 0.3353], ["O", 0.0221, 0.014, 0.3879], ["Hf", 0.8623, 0.1151, 0.3734], ["O", 0.6723, 0.1204, 0.4132], ["O", 0.765, 0.3037, 0.7175], ["O", 0.9135, 0.8742, 0.7229], ["Sc", 0.7324, 0.2343, 0.0653], ["O", 0.5374, 0.079, 0.8893], ["O", 0.7437, 0.8332, 0.0317], ["O", 0.8241, 0.9498, 0.2466], ["O", 0.0596, 0.1478, 0.5708], ["O", 0.473, 0.9391, 0.7101], ["O", 0.5784, 0.1201, 0.1631], ["Hf", 0.627, 0.0273, 0.5657], ["Hf", 0.9913, 0.5163, 0.0161], ["Sc", 0.1132, 0.6647, 0.2296], ["O", 0.3832, 0.7855, 0.2794], ["Hf", 0.7302, 0.4637, 0.7941], ["Hf", 0.6026, 0.2086, 0.7863], ["O", 0.4765, 0.6233, 0.5259], ["Hf", 0.5258, 0.4363, 0.0173], ["Hf", 0.6167, 0.2742, 0.3156], ["O", 0.9063, 0.8137, 0.4974], ["O", 0.9405, 0.6337, 0.6473], ["O", 0.535, 0.1733, 0.62], ["O", 0.552, 0.3631, 0.4633], ["Hf", 0.0562, 0.335, 0.4966], ["O", 0.693, 0.5741, 0.6566], ["O", 0.977, 0.4703, 0.3933], ["O", 0.1287, 0.8415, 0.1866], ["O", 0.4334, 0.2806, 0.9893], ["Hf", 0.1697, 0.164, 0.7218], ["Hf", 0.4934, 0.7948, 0.4274], ["O", 0.6734, 0.3239, 0.9237], ["Sc", 0.7741, 0.789, 0.3547], ["O", 0.6636, 0.8377, 0.5332], ["O", 0.9063, 0.5045, 0.8479], ["O", 0.2378, 0.8469, 0.9524], ["Hf", 0.9782, 0.6344, 0.4686], ["Hf", 0.1302, 0.1059, 0.2567], ["O", 0.6141, 0.351, 0.1509], ["Hf", 0.5987, 0.7287, 0.9544], ["Hf", 0.8051, 0.944, 0.8728], ["Hf", 0.3344, 0.9508, 0.6044], ["Sc", 0.2377, 0.3942, 0.2459], ["O", 0.3408, 0.0359, 0.0353], ["Hf", 0.2697, 0.6612, 0.9148], ["O", 0.5047, 0.8743, 0.054], ["O", 0.1122, 0.512, 0.5614], ["Hf", 0.3029, 0.8811, 0.1404], ["Hf", 0.4255, 0.6136, 0.2191], ["Hf", 0.6293, 0.5308, 0.4744], ["O", 0.2643, 0.5829, 0.72], ["Hf", 0.0003, 0.9551, 0.5585], ["O", 0.0063, 0.2438, 0.3159], ["O", 0.0301, 0.3325, 0.6855], ["O", 0.615, 0.8677, 0.2946], ["O", 0.3902, 0.4449, 0.157], ["O", 0.9665, 0.9009, 0.9517], ["O", 0.7906, 0.2214, 0.2418], ["O", 0.2943, 0.1327, 0.5853], ["O", 0.2553, 0.0158, 0.7945], ["O", 0.868, 0.3894, 0.0828], ["O", 0.7348, 0.4268, 0.3419], ["O", 0.7646, 0.0643, 0.0063], ["O", 0.2792, 0.6724, 0.1047], ["O", 0.3916, 0.5226, 0.914], ["O", 0.3305, 0.7871, 0.5263], ["Hf", 0.0655, 0.5357, 0.7407], ["O", 0.7338, 0.0721, 0.742], ["O", 0.7048, 0.7984, 0.8047], ["O", 0.0245, 0.0425, 0.1379], ["O", 0.3019, 0.5413, 0.347], ["O", 0.078, 0.4781, 0.1811], ["O", 0.5388, 0.3847, 0.7553], ["O", 0.784, 0.6366, 0.4638], ["O", 0.9292, 0.7224, 0.2815], ["O", 0.4299, 0.2379, 0.3149], ["O", 0.2212, 0.2383, 0.1614], ["O", 0.0051, 0.0848, 0.7813], ["O", 0.4356, 0.7581, 0.8718], ["O", 0.1089, 0.7118, 0.8138], ["O", 0.1402, 0.6902, 0.4115], ["Hf", 0.3953, 0.1788, 0.1279], ["Hf", 0.7865, 0.7441, 0.6436], ["O", 0.1487, 0.9001, 0.64], ["O", 0.2159, 0.2999, 0.4112], ["O", 0.6483, 0.5599, 0.9137], ["O", 0.2895, 0.0224, 0.252], ["Hf", 0.8911, 0.3832, 0.2597], ["O", 0.5483, 0.62, 0.0918], ["Hf", 0.3659, 0.4315, 0.7604], ["Hf", 0.3876, 0.2676, 0.4914], ["Hf", 0.8872, 0.1881, 0.6664], ["Hf", 0.0975, 0.8886, 0.8264], ["O", 0.9925, 0.6809, 0.0691], ["O", 0.8767, 0.2627, 0.4956], ["O", 0.1395, 0.5083, 0.9159], ["O", 0.2587, 0.2951, 0.796], ["Hf", 0.411, 0.9497, 0.8871], ["O", 0.4699, 0.9742, 0.478], ["O", 0.3429, 0.4162, 0.5778], ["Hf", 0.2847, 0.6025, 0.5191], ["Hf", 0.6524, 0.9576, 0.1425], ["O", 0.834, 0.0412, 0.5484]]}, "run_times": ["r²SCAN and HSE06 on the channel's crystal in our DFT code (8 atoms): 8 s on 16 vCPUs (Intel Xeon).", "melt, quench and vibrations of the glass with PET-MAD, 6 runs (106 atoms): 2,211 to 2,326 s each on 4 vCPUs (AMD EPYC).", "r²SCAN relaxation of the glass in our DFT code, 6 runs (106 atoms): 157 to 809 s each on 16 vCPUs (AMD EPYC, Intel Xeon).", "levels of the glass in our DFT code, once with HSE06 and twice with dielectric-dependent PBE0, 6 runs (106 atoms): 526 to 819 s each on 16 vCPUs (AMD EPYC, Intel Xeon).", "melt and quench of the insulator on the channel with PET-MAD, 10 runs (286 atoms): 603 to 2,320 s each on 16 vCPUs (AMD EPYC, Intel Xeon).", "r²SCAN relaxation of the stack in our DFT code, 10 runs (382 atoms): 383 to 850 s each on 16 vCPUs (AMD EPYC, Intel Xeon)."]}